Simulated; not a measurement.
{"formula": "NaGaSn2Br6", "space_group": "R3", "property": "refractive index and optical absorption", "method": {"name": "r²SCAN+rVV10 by independent particles, moved to HSE06's gap, without excitons, local fields, phonons or spin–orbit coupling", "program": "dft", "known_error": "In our tests on 54 crystals with direct gaps over 1.2 eV, it missed the refractive index measured below the gap by 3% on average, while Abbe numbers were about a quarter too high, and absorption near the edge was often only half the measured."}, "notes": ["The onsets share the error of HSE06's gap. In our tests on 31 oxides and halides of Zn, Cd, Ga, In, Ge, Sn or Sb, HSE06's gap was nearly always narrower than the measured one, by 0.55 eV on average.", "If this is a halide perovskite, its gap with the coupling is far too narrow: in our tests by 0.5 eV with germanium, and in static cubic cells by 1.1 to 2.1 with tin and 1.5 with lead.", "Coordinates of k are in the reciprocal axes of the conventional cell.", "The remaining notes are on the crystal's structure and ground state.", "The gap of a halide in r²SCAN+rVV10 is typically 25 to 35% too narrow, by our tests.", "With spin–orbit coupling a gap in r²SCAN+rVV10 is usually too narrow, so it needn't be nearer the real one than the gap without."], "caution": "Some of these results are doubtful; see the notes after them.", "values": {"refractive_index_at_long_wavelengths": 2.17, "electronic_permittivity": 4.71, "refractive_index_at_589_nm": 2.32, "refractive_index_at_589_nm_by_polarisation": {"across c": 2.34, "along c": 2.28}, "birefringence_at_long_wavelengths": 0.042, "birefringence_at_589_nm": 0.057, "abbe_number": 9.4, "onset_of_direct_absorption_at_1_per_μm_eV": 3.08, "onset_above_band_gap_eV": 0.04, "onset_of_direct_absorption_at_10_per_μm_eV": 3.46, "direct_absorption_at_589_nm_per_μm": 0, "efficiency_of_an_ideal_solar_cell_0.5_μm_thick_by_direct_absorption_percent": 3.6}, "structure": {"cell": {"a": 7.789, "c": 19.247}, "sites": [["Na", "3a", 0, 0, 0], ["Ga", "3a", 0, 0, 0.4898], ["Sn", "3a", 0, 0, 0.199], ["Sn", "3a", 0, 0, 0.6917], ["Br", "9b", 0.0234, 0.2999, 0.6019], ["Br", "9b", 0.0644, 0.69, 0.7747]], "relaxed_in": "r²SCAN+rVV10", "starting_structure": "a calculated one from the Alexandria database"}, "ground_state": {"method": "r²SCAN+rVV10", "program": "dft", "energy_above_hull_meV_per_atom": 93, "magnetic_order": "none"}, "notes_on_the_results": {"notes": ["Every transition is moved up by 0.40 eV, which makes the least direct gap 3.07 eV, as in HSE06. The band gap in HSE06 is 3.04 eV, and without phonons nothing is absorbed between the two.", "The transition across r²SCAN+rVV10's least direct gap, at a point near k = (0, 0, 0.17), is allowed: its Kane energy 2|p|²/m is 1.37 eV, as a mean over polarisations (2.1 across c and 0.00 along c). Another strong transition lies only 0.09 eV higher, and isn't counted.", "Some polarisation reaches 1 per μm at 3.07 eV, and at 3.19 eV all of them do, a spread of 0.12 eV. By axis, it is first reached at 3.07 eV across c and 3.19 eV along c.", "Up to 10 eV, the mean ε₂, smoothed by 0.1 eV, has peaks of 5.1 at 4.1 eV and 8.6 at 5.5 eV.", "Sunlight (AM1.5G) offers 1.6 mA/cm² above the band gap of 3.04 eV, of which a film 500 nm thick on a mirror, with no reflection at its front, absorbs 1.4. With only the radiative loss of a perfect absorber with that gap, a film's efficiency would be 3.6%.", "Spin–orbit coupling, which is left out, narrows the least direct gap by 0.24 eV, and may move the onsets by as much."]}, "run_times": {"this_property": ["HSE06 single point with band energies (10 atoms, 3×3×3 k-mesh, bands at 5 k-points): 22 s on 16 vCPUs (Intel Xeon).", "r²SCAN+rVV10 single point with independent-particle optics (10 atoms, 4×4×4 k-mesh, 105 bands, k·p interpolation between the k-points): 78 s on 4 vCPUs (Intel Xeon).", "r²SCAN+rVV10 single point with independent-particle optics (10 atoms, 4×4×4 k-mesh, 1 k-point for the optics, 24 empty bands): 53 s on 4 vCPUs (Intel Xeon).", "Together these used 15 vCPU-minutes."]}}